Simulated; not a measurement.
{"formula": "Ba2Pd4In3Bi", "space_group": "P-4m2", "property": "Bader charges", "method": {"name": "r²SCAN, with Bader's analysis of the density", "program": "our DFT code", "known_error": "In our tests on over 100 crystals, our DFT code's and VASP's mean charges of an element differed by 0.01 e in the median, and by about 0.3 e at most, in perchlorates, where our DFT code's match a calculation with all the electrons."}, "notes": ["Sites are numbered by element in the order of the structure's list, and are given only where an element's atoms differ by 0.05 e or more.", "A Bader charge is not an oxidation state: in a salt it's usually smaller, and in an alloy it also counts how the atoms share the space.", "Our own script averages the atoms' charges, and gives any maximum of the density on a bond between two like atoms of a non-metal or metalloid to those atoms.", "Electrons between the atoms, as in an electride, count as an atom's unless the density has a maximum there.", "The values leave out spin–orbit coupling."], "structure": {"cell": {"a": 4.859, "c": 10.67}, "sites": [["Ba", "2g", 0, 0.5, 0.2393], ["Pd", "1a", 0, 0, 0], ["Pd", "1b", 0.5, 0.5, 0], ["Pd", "2g", 0, 0.5, 0.6308], ["In", "1c", 0.5, 0.5, 0.5], ["In", "2g", 0, 0.5, 0.8856], ["Bi", "1d", 0, 0, 0.5]], "relaxed_in": "r²SCAN", "starting_structure": "a calculated one from the Alexandria database"}, "values": {"mean_charges_e": {"Ba": 1.3, "Pd": -0.82, "In": 0.27, "Bi": -0.09}, "charges_of_unlike_sites_e": {"Pd1": -0.79, "Pd2": -0.78, "Pd3": -0.86}, "mean_basin_volumes_Å3": {"Ba": 27.0, "Pd": 25.1, "In": 23.0, "Bi": 28.7}}, "ground_state": {"method": "r²SCAN", "program": "our DFT code", "energy_above_hull_meV_per_atom": 92, "magnetic_order": "none"}, "run_times": {"this_property": ["Our DFT code, r²SCAN single point with Bader charges (10 atoms, 384 k-points): 50 s on 4 vCPUs (AMD EPYC)."]}}